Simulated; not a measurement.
{"formula": "InGeTe3", "space_group": "R-3", "property": "point defect", "of": {"defect": "Br on Te's site"}, "method": {"name": "r²SCAN+rVV10 supercell at one k-point, searched from several starting structures in PBEsol, corrected for its size, and set against HSE06's band edges", "program": "VASP 6.6.1, with our DFT code for the band edges and the permittivity, and pydefect 0.10.1 for the correction", "known_error": "Twenty donors' levels were 0.15 eV from measured ones on average, but the seven deeper than 0.1 eV were 0.4 off and the worst 1.4; formation energies were 0.5 eV off for Schottky and Frenkel pairs, nearly all in halides, and a like calculation of neutral oxygen vacancies was 0.8 eV off."}, "notes": ["Charges from +1 to −1 were calculated, in a supercell of 50 atoms whose images lie 10.9 Å apart. There, at one mean-value k-point, away from Γ, VASP relaxed twelve defect structures with PBEsol, and then, with r²SCAN+rVV10, the best at each charge that the defect held. A relaxation stops, often at its first step in the second functional, once it is predicted to gain under 4 meV more in the first or 8 meV in the second, and that gain is counted. One that runs out of steps may have up to 50 meV left. The size correction (after Kumagai and Oba) uses a static permittivity of 10 to 22 by axis.", "Only the nearest neighbours are listed, so longer bonds may be left out.", "The remaining notes are on the crystal's structure and ground state.", "Without spin–orbit coupling, a narrow gap in r²SCAN+rVV10 of a compound of Sb, Te, Hg or Tl can be too wide as well as too narrow.", "With spin–orbit coupling a gap in r²SCAN+rVV10 is usually too narrow, so it needn't be nearer the real one than the gap without."], "values": {"host_band_gap_eV": 1.15, "stable_charges": [1, -1], "transition_levels": [{"charges": "+1/-1", "above_valence_band_eV": 1.01, "below_conduction_band_eV": 0.14}], "formation_energy_with_fermi_level_at_valence_band_top_eV": {"+1": -0.21, "-1": 1.8}, "formation_energy_with_fermi_level_in_mid_gap_eV": 0.36, "growth_for_these_energies": {"favours_the_defect": "most", "chemical_potentials_from_elements_at_0_K_eV": {"Br": -1.08, "Te": -0.19}, "in_equilibrium_with": ["Br₂ gas at 1000 K and 1 bar", "elemental Ge", "solid In₂Te₃ from our own calculations"]}}, "structure": {"cell": {"a": 7.144, "c": 21.591}, "sites": [["In", "6c", 0, 0, 0.1664], ["Ge", "6c", 0, 0, 0.4442], ["Te", "18f", 0.0012, 0.348, 0.4119]], "relaxed_in": "r²SCAN+rVV10", "starting_structure": "a calculated one from the Open Quantum Materials Database"}, "ground_state": {"method": "r²SCAN+rVV10", "program": "our DFT code", "energy_above_hull_meV_per_atom": 0, "magnetic_order": "none"}, "notes_on_the_results": {"notes": ["Aligned by the mean electrostatic potential, HSE06's valence-band top lies 0.18 eV below r²SCAN+rVV10's, and its conduction-band bottom 0.11 eV above r²SCAN+rVV10's, whose gap is 0.85 eV with the supercell's settings. These values leave out spin–orbit coupling, which narrows the ground state's gap by 0.16 eV. Unless it is said below, a deep level stays put while those edges move, so its depth changes by that edge's shift.", "The level (+1/−1) takes more than one electron at once (negative U), and there the charge 0 lies 0.13 eV higher by a hydrogen-like estimate.", "At a charge of +1, it has 1 Ge at 2.43 Å, where Te had 1 Ge at 2.58 Å and 2 In at 3.01 Å (of which 2 In are now 3.33 to 3.38 Å away), and lies 0.3 Å off the site. At a charge of −1, it has 2 In at 2.85 to 2.94 Å and 1 Ge at 2.91 Å, where Te had 1 Ge at 2.58 Å and 2 In at 3.01 Å, and lies 0.5 Å off the site, and 2 Ge atoms have moved 0.8 to 1.0 Å off their sites.", "Br₂ is taken as no richer than at 1000 K and 1 bar, and all else is at 0 K. With the Fermi level less than 0.21 eV above the valence-band top its energy is below zero, so it would form until it had pushed the Fermi level back."]}, "run_times": {"this_property": ["Our DFT code, r²SCAN single point, 2 runs (10 atoms): 7 s (50 k-points) and 13 s (128 k-points) on 4 vCPUs (AMD EPYC).", "Our DFT code, r²SCAN single point with band energies, 2 runs (10 atoms, 81 k-points): 7 s (bands at 60 k-points) and 8 s (bands at 88 k-points) on 16 vCPUs (AMD EPYC).", "Our DFT code, r²SCAN single point with band energies, 5 runs (10 atoms): from 10 s (81 k-points, bands at 7 k-points) to 23 s (81 k-points, bands at 19 k-points) on 4 vCPUs, summing to 69 s.", "Our DFT code, HSE06 single point with band energies (10 atoms, 4×4×4 k-mesh, bands at 3 k-points): 1.7 min on 16 vCPUs (AMD EPYC).", "Our DFT code, r²SCAN DFPT Γ-point phonons, permittivity and Born charges with their ground state (10 atoms, 81 k-points, 9×9×9 k-mesh for the density and further k-points of its own for the field's response): 2.8 min on 16 vCPUs (AMD EPYC).", "pydefect, finite-size charge corrections, 11 runs: 2 to 3 s each on 4 vCPUs (AMD EPYC), summing to 24 s.", "Its runs, timed or not, include those on the perfect crystal, and any on an element, but not those behind its hull of competing phases."]}}